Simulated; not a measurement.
{"formula": "CsNaPuO3", "space_group": "P2_1/m", "property": "refractive index and optical absorption", "method": {"name": "r²SCAN by independent particles, moved to HSE06's gap, without excitons, local fields, phonons or spin–orbit coupling", "program": "dft", "known_error": "We have no test on magnets, and in our tests on 54 other crystals with direct gaps over 1.2 eV, it missed the refractive index measured below the gap by 3% on average."}, "notes": ["Spin–orbit coupling, which is left out, splits a partly filled f shell, and may change the gap and this spectrum markedly.", "The onsets share the error of HSE06's gap. We have no test on such magnets, and in our tests on four magnetic dioxides of actinides HSE06 missed the measured gap by 0.3 eV on average.", "The remaining notes are on the crystal's structure and ground state.", "A partly filled 5f shell has several states in r²SCAN, and a calculation can end in one that is up to 0.1 eV per atom above the lowest, with another gap and another ranking of the magnetic orders.", "r²SCAN puts the filled 5f levels of plutonium too high and the empty ones too low, so the real gap may be much wider than r²SCAN's, as it was by 1.5 to 2 eV in our tests of three dioxides.", "With spin–orbit coupling a gap in r²SCAN is usually too narrow, so it needn't be nearer the real one than the gap without.", "r²SCAN can choose the wrong magnetic order, or give one to a crystal that really has none."], "caution": "Some of these results are doubtful; see the notes after them.", "values": {"refractive_index_at_long_wavelengths": 1.85, "electronic_permittivity": 3.43, "refractive_index_at_589_nm": 1.92, "refractive_index_at_589_nm_by_polarisation": {"at 28° from a": 1.77, "at 48° from c": 1.97, "along b": 2.02}, "birefringence_at_long_wavelengths": 0.184, "birefringence_at_589_nm": 0.249, "abbe_number": 11, "onset_of_direct_absorption_at_1_per_μm_eV": 2.86, "onset_above_band_gap_eV": 0.13, "onset_of_direct_absorption_at_10_per_μm_eV": 3.24, "direct_absorption_at_589_nm_per_μm": 0, "efficiency_of_an_ideal_solar_cell_0.5_μm_thick_by_direct_absorption_percent": 5.9}, "structure": {"cell": {"a": 7.282, "b": 3.643, "c": 9.656, "beta": 109.66}, "sites": [["Cs", "2e", 0.1342, 0.25, 0.1894], ["Na", "2e", 0.8399, 0.25, 0.4508], ["Pu", "2e", 0.3757, 0.25, 0.8355], ["O", "2e", 0.091, 0.25, 0.6753], ["O", "2e", 0.5493, 0.25, 0.2692], ["O", "2e", 0.6714, 0.25, 0.0215]], "relaxed_in": "r²SCAN", "starting_structure": "a calculated one from the Alexandria database"}, "ground_state": {"method": "r²SCAN", "program": "dft", "energy_above_hull_meV_per_atom": 58, "magnetic_order": "ferromagnetic", "kind_of_order_is_decided_in_this_method": false}, "notes_on_the_results": {"notes": ["Every transition is moved up by 1.81 eV, which makes the least direct gap 2.86 eV, as in HSE06. The band gap in HSE06 is 2.73 eV, and without phonons nothing is absorbed between the two.", "The transition across r²SCAN's least direct gap, at Γ, is forbidden or nearly so: its Kane energy 2|p|²/m is under 0.01 eV. No transition at that point up to 3.0 eV higher has a mean Kane energy of 1 eV.", "Some polarisation reaches 1 per μm at 2.86 eV, and at 3.53 eV all of them do, a spread of 0.67 eV. The first polarisation lies along b and the last at 18° from a, 90° apart.", "Up to 10 eV, the mean ε₂, smoothed by 0.1 eV, has peaks of 1.6 at 3.7 eV, 3.1 at 7.5 eV and 2.4 at 9.4 eV.", "Sunlight (AM1.5G) offers 3.7 mA/cm² above the band gap of 2.73 eV, of which a film 500 nm thick on a mirror, with no reflection at its front, absorbs 2.7 by direct transitions. With only the radiative loss of a perfect absorber with that gap, a film's efficiency would be 5.9%. That is as uncertain as the absorption near the edge.", "The shift exceeds the gap that it corrects, so the strength of the absorption near the edge is uncertain. Where that absorption is strong, the index is uncertain too, even at long wavelengths. In a magnet one shift for all transitions is crude, and those within an ion's own shell, which colour many such crystals, are missing. With Pu, spin–orbit coupling could lower the edge by anything from almost nothing to about 1.2 eV, and no value from this spectrum is corrected for that. If p, d or f levels of Pu form a band edge, spin–orbit coupling mixes them, which can brighten a weak or forbidden transition, though not one that parity forbids, and can shrink the spread between polarisations. r²SCAN misplaces the f levels of Pu, so the transitions from or to them are unreliable.", "The remaining notes are on the crystal's structure and ground state.", "The ground state's moments on plutonium are the spins alone, without the orbital moments that spin–orbit coupling brings. The real moments on plutonium, and their order, may be quite different, or they may vanish.", "The magnetic order is undecided, since the lowest states are too close to rank with confidence."]}, "run_times": {"this_property": ["HSE06 single point with band energies, 2 runs (12 atoms, 36 k-points, bands at 8 k-points, spin-polarised): 4.8 to 5.8 min each on 16 vCPUs (Intel Xeon).", "PBEsol+U single point, 2 runs (12 atoms, 12 k-points, spin-polarised): 5 to 6 s each on 4 vCPUs (AMD EPYC).", "PBEsol+U search for the lowest filling of the orbitals (12 atoms, 12 k-points, spin-polarised, light settings): 20 s on 4 vCPUs (AMD EPYC).", "r²SCAN single point with independent-particle optics, 2 runs (12 atoms, 168 k-points, spin-polarised): 74 s (1 k-point for the optics, 42 empty bands) and 5.6 min (71 empty bands, k·p interpolation between the k-points) on 16 vCPUs (Intel Xeon).", "Together these used 4.7 vCPU-hours."]}}